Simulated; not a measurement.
{"film": "amorphous In–Ga–Zn oxide (In:Ga:Zn = 4:2:3)", "defect": "an oxygen vacancy", "method": "Plane-wave PAW DFT in VASP 6.6.1, with the potentials In_d, Ga_d_GW, Zn, O and H, at 450 eV, in a periodic amorphous cell of about 72 metal atoms, made self-consistent at the one k-point (¼, ¼, ¼). Each run begins with a rough one in PBEsol, which in a charged cell gives a BRMIX warning, as it starts from neutral atoms. Every run is a single point at a structure that r²SCAN relaxed in our DFT code, in a cell that a learned potential had quenched. A defect's structure is a minimum from a search about one site. It needn't be the lowest there, nor its charge the stable one. The cell has one defect for about 100 O, and a uniform background cancels any charge. Its O are matched to the perfect film's by the least movement, which also names any vacant site, and a distance from the defect is from the nearest of that site and its H. r²SCAN and LAK are meta-GGAs, and HSE06 is a screened hybrid. A quadrupole coupling, as NMR sees it, is C_Q = eQV_zz/h, where V_zz is the largest principal value in size of the electric field gradient at the nucleus, with the atoms at rest and no spin. η is that tensor's asymmetry, from 0 to 1, and near 1 the sign of C_Q means little. Q is 2.85783 for ²H, −25.58 for ¹⁷O, 772 for ¹¹⁵In, 107 for ⁷¹Ga and 122 for ⁶⁷Zn, in mb (Pyykkö, Mol. Phys. 116, 1328, 2018), the last good to 8%. The cores are frozen, so their polarisation is left out. The atoms described are any H, any hydroxyl's O, the nearest metal to any H on metal and, where electrons are trapped, the nearby metal or pair of metals whose spheres gain most s electrons in r²SCAN. Beside an H, those must also match the metals that hold the electrons in our DFT code. If that leaves no O or no metal, the most changed one is added, which is that within 4 Å whose 1s level the defect moves most, up or down. In, Ga and Zn count as bonded to O within 2.65, 2.35 and 2.5 Å, and to H within 2.45, 2.2 and 2.25, and H to O within 1.3.", "film's_making": "The film is modelled by 6 cubic, periodic and stoichiometric cells of 168 atoms, with no surface and no hydrogen of their own. A learned potential cooled each from a melt, at 10 K/ps from 1,900 to 700 K, at no pressure. 2 more of this film's cells were dropped for beginning to crystallise. r²SCAN relaxed the cells to zero pressure, though a cube keeps a shear stress of about 1 GPa, and aged them: it put a vacancy (neutral, and +2) or a proton at each O, or a hydride beside each metal atom, relaxed, undid that and relaxed again, and kept any form that was over 0.04 eV lower with no O–O or metal–metal bond. A wider search can still find lower ones. A sputtered or ALD film isn't made so, and its structure may differ.", "known_errors": "Against PySCF's r²SCAN with all electrons in 11 small molecules, the gradients at In, Ga and Zn were on average 10 to 12% too small with the usual potentials, and 2 to 4% with semicore ones, which free the next s and p shells. With either they were about 4% too small at O, and 3% too large at H. In four cells of amorphous InGaZnO₄, semicore potentials raised In's by 10%, Ga's by 9% and Zn's by 4%. No value here is corrected for that. In five defects' cells with the usual potentials, a cutoff of 600 eV or four k-points moved an element's in r²SCAN by under 1% on average. No larger cell was tried, and no second code has repeated a film.", "lab_check": "Against seven measured couplings of Zn, Ga and O in crystalline oxides and hydroxides, r²SCAN's median miss was 20%, which misses our bar of 15%, LAK's 20% and HSE06's 18%. r²SCAN's were 20 to 26% too small at three Ga, 43% at the one Zn, and up to 17% too large at three O. With semicore potentials, which we tried afterwards, its median miss was 18%. We found none at In or H, or in a film.", "series": "Quadrupole couplings: oxygen vacancies in amorphous In–Ga–Zn oxide (In:Ga:Zn = 4:2:3)", "cell": {"name": "cell 1, site 167", "atoms_with_no_defect": "In32 Ga16 Zn24 O96", "side_Å": 12.83, "film's_density_g/cm³": 6.04}, "charge": "0", "metals_about_the_vacant_site_in_the_perfect_film": "In2Ga", "atoms_within_4_Å_of_the_defect_or_described_below,_by_their_numbers_in_this_cell,_xyz_in_Å": "the vacant site: 0.00 0.00 0.00; Ga 38: 1.28 0.18 -0.92; In 27: -1.26 -1.14 -0.47; In 10: 0.48 -0.08 1.86; O 88: 2.10 1.08 0.53; O 90: -1.15 1.99 -1.42; O 160: -0.65 1.72 2.09; O 105: 2.38 -1.26 -1.14; O 111: -0.96 -1.02 -2.63; O 125: 0.37 -2.93 -0.40; O 141: -2.58 -0.51 1.47; O 128: 1.34 1.08 -2.53; In 11: -0.75 3.03 0.36; O 157: 2.11 -1.60 1.81; Ga 33: 2.08 -2.50 0.18; O 142: -3.24 -0.03 -1.09; In 30: -0.72 0.98 -3.28; O 153: -0.32 -1.58 3.12; O 150: -2.15 -2.88 0.33; Zn 70: -2.67 1.36 2.00; Ga 35: -2.99 1.83 -1.41; O 112: 2.06 0.76 3.22; O 130: -2.89 2.58 0.52", "nuclei": [{"nucleus": "¹⁷O of atom 88", "is": "the most changed O within 4 Å", "neighbours_(and_how_many_O_each_metal_has)": "Ga at 1.90 Å (3 O), In at 2.07 Å (5 O), In at 2.33 Å (6 O), In at 2.40 Å (5 O)", "from_the_defect_Å": 2.42, "in_the_perfect_film": "Ga at 1.87 Å (4 O), In at 2.04 Å (5 O), In at 2.19 Å (6 O)", "moved_from_there_Å": 0.4, "in_the_perfect_film_in_r²SCAN": {"C_Q_MHz": 4.44, "η": 0.22}, "C_Q_MHz": {"r²SCAN": 3.86, "LAK": 3.62, "HSE06": 4.06}, "η": {"r²SCAN": 0.83, "LAK": 0.83, "HSE06": 0.79}}, {"nucleus": "¹¹⁵In of atom 27", "is": "a metal with a share of the trapped electrons", "neighbours": "O at 2.11, 2.18, 2.35, 2.42 and 2.43 Å; nearest metal Ga at 2.90 Å", "from_the_defect_Å": 1.76, "in_the_perfect_film": "O at 2.09, 2.09, 2.13, 2.28, 2.36 and 2.51 Å; nearest metal Ga at 3.09 Å", "moved_from_there_Å": 0.32, "s_electrons_gained_in_r²SCAN": 0.09, "in_the_perfect_film_in_r²SCAN": {"C_Q_MHz": -237, "η": 0.56}, "C_Q_MHz": {"r²SCAN": -217, "LAK": -222, "HSE06": -230}, "η": {"r²SCAN": 0.82, "LAK": 0.84, "HSE06": 0.83}}, {"nucleus": "⁷¹Ga of atom 38", "is": "a metal with a share of the trapped electrons", "neighbours": "O at 1.82, 1.84 and 1.90 Å; nearest metal In at 2.90 Å", "from_the_defect_Å": 1.59, "in_the_perfect_film": "O at 1.81, 1.82, 1.84 and 1.87 Å; nearest metal Ga at 3.01 Å", "moved_from_there_Å": 0.31, "s_electrons_gained_in_r²SCAN": 0.05, "in_the_perfect_film_in_r²SCAN": {"C_Q_MHz": 12.9, "η": 0.36}, "C_Q_MHz": {"r²SCAN": 15.0, "LAK": 14.3, "HSE06": 15.9}, "η": {"r²SCAN": 0.52, "LAK": 0.5, "HSE06": 0.5}}], "other_atoms_within_4_Å": {"columns": "the atom (and its neighbours), its distance from the defect in Å, C_Q in MHz in the perfect film in r²SCAN, the same here in r²SCAN, LAK and HSE06, and η here in r²SCAN", "rows": ["In 10 (5 O) 1.92 153 -131 -124 -138 0.26", "O 90 (In2Ga) 2.70 4.68 4.33 3.98 4.64 0.43", "O 160 (In3Zn) 2.78 -2.37 -2.35 -2.22 -2.52 0.75", "O 105 (Ga2Zn) 2.92 4.27 4.64 4.29 4.80 0.50", "O 111 (In3) 2.98 4.34 4.46 4.11 4.70 0.40", "O 125 (InGa2Zn) 2.98 3.47 -3.45 -3.36 -3.54 0.86", "O 141 (In2Zn2) 3.01 -3.17 -3.29 -3.12 -3.51 0.39", "O 128 (In3Ga) 3.06 -2.70 -2.99 -2.83 -3.09 0.29", "In 11 (5 O) 3.14 202 205 203 215 0.33", "O 157 (In2Ga2, was In2Ga) 3.21 2.15 1.75 1.71 1.79 0.71", "Ga 33 (4 O) 3.26 12.7 -15.4 -15.4 -16.1 0.89", "O 142 (InGa2Zn) 3.42 1.92 2.12 2.11 2.17 0.75", "In 30 (6 O) 3.50 139 108 106 114 0.41", "O 153 (In2Ga) 3.51 5.11 4.91 4.61 5.14 0.23", "O 150 (InGaZn) 3.61 4.24 4.65 4.38 4.87 0.23", "Zn 70 (4 O) 3.61 -17.5 -18.6 -18.8 -19.4 0.81", "Ga 35 (5 O) 3.78 -18.8 -21.1 -21.2 -22.0 0.70", "O 112 (In3Zn) 3.90 2.46 2.52 2.33 2.73 0.80", "O 130 (In2GaZn) 3.91 2.68 2.33 2.21 2.46 0.32"]}, "run_times": ["r²SCAN ground state, with core levels and field gradients, in VASP, 2 runs (167 to 168 atoms): 425 to 836 s each on 16 vCPUs (AMD EPYC, Intel Xeon).", "LAK ground state, with core levels and field gradients, in VASP (167 atoms): 698 s on 16 vCPUs (Intel Xeon).", "HSE06 ground state, with core levels and field gradients, in VASP (167 atoms): 2,846 s on 16 vCPUs (Intel Xeon)."]}